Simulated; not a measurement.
{"formula": "Ca2Pt2AsP", "space_group": "Pmc2_1", "property": "optical response and colour of a metal", "method": {"name": "r²SCAN", "program": "dft", "known_error": "In our tests on 21 metals, its reflectance near 633 nm missed the measured one by 4 percentage points in the median, but by 19 to 28 in copper, TiN and AuAl₂, and in an earlier test by 38 in VN."}, "notes": ["The spectrum is that of independent particles, without local fields or spin–orbit coupling. The free electrons' damping isn't calculated, but taken as 0.1 eV. The transitions between bands are smeared by 0.1 eV, and their lifetimes, which would smooth peaks and dips, are left out.", "A reflectance is a flat surface's at normal incidence, and the colour is that of its mirror reflection in daylight. They and ε are means over polarisations. The film is free-standing and has that mean ε, and the sunlight is AM1.5G. The sphere is far smaller than the wavelength, and a value for a range is a mean over photon energy."], "caution": "Some of these results are doubtful; see the notes after them.", "structure": {"cell": {"a": 4.374, "b": 8.434, "c": 6.683}, "sites": [["Ca", "2a", 0, 0.0909, 0], ["Ca", "2a", 0, 0.376, 0.4383], ["Pt", "2b", 0.5, 0.1651, 0.6941], ["Pt", "2b", 0.5, 0.3391, 0.0599], ["As", "2b", 0.5, 0.1189, 0.3199], ["P", "2b", 0.5, 0.4309, 0.7398]], "relaxed_in": "r²SCAN", "starting_structure": "a calculated one, made by putting other elements into a structure from the Materials Project or the Crystallography Open Database and relaxing it with the learned potential PET-OMat"}, "values": {"unscreened_plasma_energy_of_free_electrons_eV": null, "polarisation_of_plasmon_and_onset": "none, as they are those of the mean ε", "lowest_plasmon_eV": null, "interband_onset_eV": null, "reflectance_percent": {"450 nm": 46, "550 nm": 45, "633 nm": 47, "650 nm": 47}, "permittivity_at_633_nm": {"ε1": 9.2, "ε2": 21}, "interband_ε2": {"0.5 eV": 0.98, "0.75 eV": 0.79, "1 eV": 3.4, "1.25 eV": 6.2, "1.5 eV": 16, "2 eV": 20, "3 eV": 11, "5 eV": 6.8}, "colour_CIELAB": {"L*": 73, "a*": 2, "b*": -1, "C*": 2}, "sunlight_absorbed_by_an_opaque_piece_percent": 56, "daylight_through_a_10_nm_film_percent": 26, "width_of_hyperbolic_range_eV": 0.0, "absorption_of_a_small_sphere_in_water_um2_per_um3": {"400 to 700 nm": 9.5, "700 to 1350 nm": 1.4}, "mean_interband_ε2_from_800_to_2500_nm": 5.0}, "ground_state": {"method": "r²SCAN", "program": "dft", "energy_above_hull_meV_per_atom": 0, "magnetic_order": "none"}, "notes_on_the_results": {"notes": ["In this method it is a semimetal, whose few free carriers depend on how the Fermi level is smeared. Their plasma energy comes out about 0.8 eV, which is too rough to count as a value, and the plasmon gets none either.", "Up to 8 eV, the mean ε₂ of the transitions between bands has a local peak of 23 at 1.8 eV. It is already over 1 at 0.3 eV, the lowest energy that is looked at, so no onset is given. But it falls under 1 higher up. Counting only energies below 5 eV, it stays there longest from 0.32 eV, and that stretch ends at 0.52 eV.", "At 633 nm, by axis, ε is 9.3 + 3.0i along a, 11 + 28i along b and 7.7 + 32i along c. Depending on the polarisation, it reflects 27% along a, 55% along b and 58% along c, a contrast of 31 points.", "The absorption of a small sphere of it in water has no strong, clear peak between 0.5 and 5 eV, but rises to 51 μm² per μm³ by 5 eV. The sphere's plasmon needs ε₁ near −3.5 and a small ε₂.", "From 5.22 eV to 8 eV, the highest that is looked at, ε₁ is negative for one polarisation and positive for another, and that is the widest of several such stretches. But to count as hyperbolic it has to be larger in size than ε₂ in both, and no such range is 0.05 eV wide. Within that stretch it comes nearest at 7.16 eV, where ε is 2.6 + 5.4i along a, −1.3 + 4.8i along b and −0.87 + 4.9i along c.", "The remaining notes are on the crystal's structure and ground state.", "The ground state's bands, in r²SCAN, touch or overlap only slightly, and that functional can close a real gap."]}, "run_times": {"this_property": ["r²SCAN single point with independent-particle optics (12 atoms, 240 k-points, 120-point k-mesh for the optics, 188 bands, k·p interpolation between the k-points): 2.9 min on 4 vCPUs (AMD EPYC)."]}}